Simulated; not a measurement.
{"formula": "UCu2As2", "space_group": "P-3m1", "property": "electric field gradients and quadrupole couplings", "method": {"name": "r²SCAN", "program": "dft", "known_error": "In our tests on 74 crystals, none a known magnet or with a U, 83 quadrupole couplings lay typically 10% from the measured ones, but small ones can be far off, and in four salts with nearly degenerate d orbitals Fe's Mössbauer splittings were mostly 1.6 to 3 times too large."}, "notes": ["The gradients are for atoms at rest. Vzz is the tensor's principal value of largest size. A coupling is the size of eQVzz/h, for the isotope's tabulated quadrupole moment Q (Stone, IAEA, INDC(NDS)-0833, 2021).", "Spin–orbit coupling is left out, which can move the gradients at and beside U. In our tests it moved some heavy elements' by next to nothing, and Bi's in Bi₂Se₃ by over half.", "The gradients are those of the magnetic state, whose order, uneven filling of the orbitals or slight distortion can give a site a gradient or an asymmetry that the structure's symmetry forbids. Where it makes a site's atoms differ, the largest is given. An NQR line leaves out the hyperfine field of that order, which would split it.", "The remaining notes are on the crystal's structure and ground state.", "A partly filled 5f shell has several states in r²SCAN, and a calculation can end in one that is up to 0.1 eV per atom above the lowest, with another gap and another ranking of the magnetic orders. In our tests, r²SCAN's volumes for metals with moments on uranium ran from 4% too small to 7% too large.", "DFT can miss strong correlation in the 5f bands of uranium, so the real states at the Fermi level may be quite different.", "r²SCAN can give a metal moments that are too large, or that the real one lacks, and can choose the wrong order."], "caution": "Some of these results are doubtful; see the notes after them.", "structure": {"cell": {"a": 4.043, "c": 6.626}, "sites": [["U", "1a", 0, 0, 0], ["Cu", "2d", "1/3", "2/3", 0.3677], ["As", "2d", "1/3", "2/3", 0.7406]], "relaxed_in": "r²SCAN", "starting_structure": "a calculated one from the Materials Project"}, "values": {"sites": {"U": {"Vzz_1e21_V_per_m2": null}, "Cu": {"Vzz_1e21_V_per_m2": 0.51, "asymmetry": 0.0, "Vzz_axis": "along c (towards a neighbouring As)", "isotope": "63Cu", "quadrupole_coupling_size_MHz": 2.72, "highest_NQR_line_MHz": 1.36}, "As": {"Vzz_1e21_V_per_m2": -1.17, "asymmetry": 0.0, "isotope": "75As", "quadrupole_coupling_size_MHz": 8.78, "highest_NQR_line_MHz": 4.39}}}, "ground_state": {"method": "r²SCAN", "program": "dft", "energy_above_hull_meV_per_atom": 3, "magnetic_order": "ferromagnetic"}, "notes_on_the_results": {"notes": ["In 10²¹ V/m², Vzz comes out as +3.85 (asymmetry 0.00) at U. That isn't given as a value, since the f shell may be partly filled, and this calculation can't be relied on for which of its orbitals are filled.", "By Löwdin's projections, Cu's d orbitals hold 9.73 electrons, and dxy + dx²−y² − (dxz + dyz)/2 − dz² is +0.02, with z along the axis of Vzz. These counts move charge from anions to cations, so they compare only between sites with like neighbours, and to about 0.03 electron. A positive imbalance makes Vzz more positive, but uneven p orbitals, which aren't counted, often outweigh it.", "At As, a coarser mesh of k-points may change the gradient by up to a quarter, or by 0.04 × 10²¹ V/m² where it is small.", "The remaining notes are on the crystal's structure and ground state.", "The ground state's moments on uranium are the spins alone, without the orbital moments that spin–orbit coupling brings. The real moments on uranium, and their order, may be quite different, and in many such metals they vanish."]}, "run_times": {"this_property": ["r²SCAN single point with electric field gradients, 2 runs (5 atoms, spin-polarised): 47 s (2,430 k-points) and 2.1 min (5,200 k-points) on 16 vCPUs (AMD EPYC).", "r²SCAN single point (5 atoms, 1,125 k-points, spin-polarised): 1.9 min on 4 vCPUs (AMD EPYC).", "Together these used 54 vCPU-minutes."]}}